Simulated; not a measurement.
{"formula": "Cu(C4H4N2)(SCN)", "space_group": "P2_1", "property": "point defect", "of": {"defect": "Si on N's site", "site": ["N", "2a", 0.2335, 0.8818, 0.2854]}, "method": {"name": "DD-RSH-CAM supercell at one k-point, with the atoms held where r²SCAN+rVV10 left them after a search in PBEsol, and corrected for its size", "program": "VASP 6.6.1, with our DFT code for the band gap and the permittivities, and pydefect 0.10.1 for the correction", "known_error": "Four deep acceptors' levels were 0.4 to 1.2 eV deeper than measured."}, "notes": ["Only the nearest neighbours are listed, so longer bonds may be left out.", "The remaining notes are on the crystal's structure and ground state.", "r²SCAN+rVV10 puts Cu's and Ag's filled d levels too high, so such a compound's gap is typically 0.6 to 1.1 eV too narrow, and can close."], "caution": "Some of these results are doubtful; see the notes after them.", "structure": {"cell": {"a": 3.695, "b": 10.457, "c": 8.198, "beta": 98.17}, "sites": [["Cu", "2a", 0.2016, 0, 0.0967], ["C", "2a", 0.1078, 0.8489, 0.5483], ["C", "2a", 0.194, 0.7192, 0.5462], ["C", "2a", 0.2881, 0.2895, 0.0848], ["C", "2a", 0.3052, 0.6728, 0.404], ["C", "2a", 0.3201, 0.7581, 0.2753], ["N", "2a", 0.1264, 0.928, 0.4229], ["N", "2a", 0.2335, 0.8818, 0.2854], ["N", "2a", 0.2443, 0.1789, 0.097], ["H", "2a", 0.019, 0.893, 0.6557], ["H", "2a", 0.1707, 0.6583, 0.6508], ["H", "2a", 0.3812, 0.5738, 0.3914], ["H", "2a", 0.403, 0.7285, 0.1595], ["S", "2a", 0.3452, 0.4447, 0.0697]], "relaxed_in": "r²SCAN+rVV10", "starting_structure": "a measured one from the Crystallography Open Database"}, "values": {"host_band_gap_eV": 4.13, "stable_charges": [1, 0, -1], "transition_levels": [{"charges": "+1/0", "above_valence_band_eV": 0.88, "below_conduction_band_eV": 3.25}, {"charges": "0/-1", "above_valence_band_eV": 1.88, "below_conduction_band_eV": 2.25}]}, "ground_state": {"method": "r²SCAN+rVV10", "program": "our DFT code", "energy_above_hull_meV_per_atom": 309, "magnetic_order": "none"}, "notes_on_the_results": {"notes": ["Charges from +1 to −1 were calculated, in a supercell of 84 atoms whose images lie 9.5 Å apart. There, at one mean-value k-point, away from Γ, VASP relaxed ten defect structures with PBEsol, and then, with r²SCAN+rVV10, the best at each charge that the defect held. A relaxation stops, often at its first step in the second functional, once it is predicted to gain under 4 meV more in the first or 8 meV in the second, and that gain is counted. One that runs out of steps may have up to 50 meV left. The size correction (after Kumagai and Oba) uses a static permittivity of 4.2 to 5.2 by axis. Of three sites it is on the one that is lowest at a charge of −1, by 0.50 and 2.58 eV in PBEsol. Its other charges were started only there, and on another site its levels may differ.", "VASP then ran DD-RSH-CAM on three of the defect's structures and on the perfect cell, with the atoms held. Those are the states that were stable in r²SCAN or might become so, and the hybrid hasn't tested any other charge. The valence-band top is the perfect cell's highest level, moved by r²SCAN's step from its k-point to the true top, and the gap of 4.1 eV is DD-RSH-CAM's by our DFT code. DD-RSH-CAM's share of exact exchange falls from 100% at short range to 26% at long range, which is the inverse of the crystal's electronic permittivity, and is half way between at 0.4 Å. In our tests DD-RSH-CAM gives Cu₂O its measured gap, but makes those of CuCl, CuBr and CuI 0.5 to 0.8 eV too wide.", "As the Fermi level rises through the gap, the defect's charge goes from +1 to 0, then −1. (+1/0) lies 0.88 eV above the valence-band top and 3.25 eV below the conduction-band bottom. (0/−1) lies 1.88 eV above the valence-band top and 2.25 eV below the conduction-band bottom.", "Counting from the valence-band top, the study from r²SCAN+rVV10's energies, in HSE06's gap of 2.5 eV, has (+1/−1) at 0.50 eV. That puts (+1/−1) 2.01 eV below HSE06's conduction-band bottom.", "At a charge of −1, it has 1 N at 1.70 Å and 1 C at 1.80 Å, where N had 1 C at 1.34 Å and 1 N at 1.34 Å, and one H atom has moved 0.9 Å off its site. At a charge of 0, with one unpaired electron and 78% of the atoms' spin on one Cu, it has 1 N at 1.69 Å and 1 C at 1.79 Å, where N had 1 C at 1.34 Å and 1 N at 1.34 Å. At a charge of +1, it has 1 N at 1.67 Å and 1 C at 1.76 Å, where N had 1 C at 1.34 Å and 1 N at 1.34 Å, and lies 0.5 Å off the site.", "At a charge of 0, DD-RSH-CAM leaves a force of 2.2 eV/Å, net of any in the perfect cell, on an atom, so that state might gain up to some tenths of an eV by relaxing.", "The remaining notes are on the crystal's structure and ground state.", "Its volume ends 7% smaller than in the measured structure from which it began. The calculation leaves out thermal and zero-point expansion."]}, "run_times": {"this_property": ["Our DFT code, r²SCAN DFPT permittivity and Born charges with their ground state (28 atoms, 72 k-points, further k-points of its own for the field's response): 20 s on 16 vCPUs (AMD EPYC).", "Our DFT code, RPA@r²SCAN dielectric matrix at one q-point with its ground state (28 atoms, 3 k-points, 1,308 empty bands, 150 eV screening cutoff): 28 s on 16 vCPUs (AMD EPYC).", "Our DFT code, DD-RSH-CAM single point (28 atoms, 56 k-points): 2.7 min on 16 vCPUs (AMD EPYC).", "Our DFT code, DD-RSH-CAM's screened stand-in single point with band energies (28 atoms, 56 k-points, bands at 2 k-points): 5.8 min on 16 vCPUs (AMD EPYC).", "Our DFT code, r²SCAN single point (28 atoms, 36 k-points): 20 s on 4 vCPUs (AMD EPYC).", "Our DFT code, r²SCAN single point (28 atoms, 120 k-points): 16 s on 16 vCPUs (AMD EPYC).", "Our DFT code, r²SCAN single point with band energies, 2 runs (28 atoms, 36 k-points): 10 s (bands at 24 k-points) and 17 s (bands at 98 k-points) on 16 vCPUs (AMD EPYC).", "Our DFT code, r²SCAN single point with band energies (28 atoms, 36 k-points, bands at 10 k-points): 22 s on 4 vCPUs (AMD EPYC).", "Our DFT code, HSE06 single point with band energies (28 atoms, 56 k-points, bands at 3 k-points): 4.8 min on 16 vCPUs (AMD EPYC).", "Our DFT code, r²SCAN single point with band energies (28 atoms, 72 k-points, bands at 4 k-points): 9 s on 16 vCPUs (AMD EPYC).", "Our DFT code, r²SCAN DFPT Γ-point phonons, permittivity and Born charges with their ground state (28 atoms, 72 k-points, further k-points of its own for the field's response): 1.8 min on 16 vCPUs (AMD EPYC).", "pydefect, finite-size charge corrections, 12 runs: 2 to 4 s each on 4 vCPUs (AMD EPYC), summing to 33 s.", "Its runs, timed or not, include those on the perfect crystal, and the semilocal search for the defect's structures."]}}